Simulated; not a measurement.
{"formula": "Ba2Zn2SbAsF2", "space_group": "P4mm", "property": "effective masses", "method": {"name": "r²SCAN without spin–orbit coupling or phonons, as the bare bands' conductivity masses, averaged over each edge's carriers at 300 K", "program": "The DFT code and BoltzTraP2 26.3.1"}, "notes": ["A carrier's mass is the harmonic mean over directions.", "The distance to the next band is the least at one k-point, among the states within 0.1 eV of the edge.", "Spin–orbit coupling on its heavy atoms can change the masses markedly.", "Spin–orbit coupling splits a degenerate valence top, and can make the holes' density-of-states mass lighter.", "Values are capped at 50 mₑ. A heavier mass is only rough, and the interpolation's noise can make it far too light.", "The remaining notes are on the crystal's structure and ground state.", "With spin–orbit coupling a gap in r²SCAN is usually too narrow, so it needn't be nearer the real one than the gap without."], "caution": "Some of these results are doubtful; see the notes after them.", "structure": {"cell": {"a": 4.335, "c": 9.716}, "sites": [["Ba", "1a", 0, 0, 0], ["Ba", "1b", 0.5, 0.5, 0.3121], ["Zn", "2c", 0.5, 0, 0.6757], ["Sb", "1a", 0, 0, 0.507], ["As", "1b", 0.5, 0.5, 0.8268], ["F", "2c", 0.5, 0, 0.1579]], "relaxed_in": "r²SCAN", "starting_structure": "a calculated one from the Open Quantum Materials Database"}, "values": {"electron_mass_mₑ": 0.19, "electron_masses_by_direction_mₑ": {"in the ab plane": 0.13, "along c": 5.2}, "electron_density_of_states_mass_mₑ": 0.37, "effective_density_of_conduction_states_at_300_K_per_cm3": 5.6e+18, "conduction_bottom_at": "Γ", "distance_to_the_next_conduction_band_eV": 1.27, "hole_mass_mₑ": 0.45, "hole_masses_by_direction_mₑ": {"in the ab plane": 0.3, "along c": "over 50"}, "hole_density_of_states_mass_mₑ": 2.7, "effective_density_of_valence_states_at_300_K_per_cm3": 1.1e+20, "valence_top_at": "Γ", "distance_to_the_next_valence_band_eV": 0.0}, "ground_state": {"method": "r²SCAN", "program": "dft", "energy_above_hull_meV_per_atom": 10, "magnetic_order": "none"}, "notes_on_the_results": {"notes": ["Holes, whose edge lies at Γ: 0.30 mₑ in the ab plane and 120 along c, with a harmonic mean of 0.45. Their density-of-states mass, with all bands and valleys, is 2.69 mₑ. Two bands meet at the edge, to within 5 meV.", "The gap of these bands, 0.13 eV, is well under HSE06's with spin–orbit coupling, 0.33, so a light band's mass is probably too light.", "The remaining notes are on the crystal's structure and ground state.", "In r²SCAN, a gap as narrow as this crystal's is often half the real one, or less."], "on_the_method": {"known_error": "These bands' gap is far from HSE06's, which our tests don't cover, and a light band's mass can then be off by a factor of two or more."}}, "run_times": {"this_property": ["r²SCAN single point with band energies, 2 runs (8 atoms, 128 k-points): 22 s (bands at 40 k-points) and 34 s (bands at 111 k-points) on 4 vCPUs (AMD EPYC).", "r²SCAN single point with band energies, 2 runs (8 atoms, 128 k-points, bands at 249 k-points): 13 to 16 s each on 16 vCPUs (AMD EPYC).", "BoltzTraP2, band interpolation and Boltzmann transport (8 atoms, 3 bands, 625 irreducible k-points): 15 s on 4 vCPUs (Intel Xeon).", "r²SCAN single point with band energies (8 atoms, 128 k-points, bands at 1 k-point): 11 s on 4 vCPUs (AMD EPYC).", "r²SCAN single point with band energies, 2 runs (8 atoms, 128 k-points, bands at 320 k-points): 17 to 18 s each on 16 vCPUs (AMD EPYC).", "Together these used 23 vCPU-minutes."]}}